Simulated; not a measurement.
{"material": "A free film of wurtzite (P6₃mc) GaN with (0001) faces, 7 layers of cations thick, in a 2×2 cell, at its crystal's own lattice, with 3 × (OH⁻ added on the polarisation's positive face and H⁺ added on its negative one) in the cell", "series": ["A free film of a compound in the phase wurtzite (P6₃mc) with (0001) faces, 7 layers of cations thick, in a 2×2 cell, at its crystal's own lattice, with 3 × (OH⁻ added on the polarisation's positive face and H⁺ added on its negative one) in the cell. What changes is the compound.", "A free film of wurtzite (P6₃mc) GaN with (0001) faces, in a 2×2 cell, at its crystal's own lattice, with 3 × (OH⁻ added on the polarisation's positive face and H⁺ added on its negative one) in the cell. What changes is the thickness."], "method": "Plane-wave PAW DFT in VASP 6.6.1, with static nuclei and a 600 eV cutoff, on a neutral periodic film of Ga28N28H6O3 with 14 Å of vacuum and a dipole correction. It was cut from the crystal's r²SCAN+rVV10 structure (indexed on a cell of 3.185, 3.185 and 5.188 Å at 90.0°, 90.0° and 120.0°), with a face of 6.369 × 6.369 Å at 60.0°. Energies are on a 3×3 k-mesh. Levels are on a 3×3 one with Γ, which can miss a band's edge, and so are HSE06's energies, as differences from r²SCAN+rVV10's. One-shot HSE06 is HSE06's energy and levels on r²SCAN+rVV10's orbitals, without self-consistency. There is no vibrational energy, substrate or electrode. The learned potential PET-MAD, with an electrostatic term of ours, relaxed 1165 arrangements of a face on 1 cut of the crystal, with the inside held, and then 29 whole films. It also relaxed 3 starts made from the forms that like films take at another thickness or strain, in a smaller cell or in a like compound. With steps from PET-MAD, r²SCAN+rVV10 relaxed 5 structures, and this is the lowest that keeps the phase. The others ended +0.05, +0.09, +0.19 and +0.26 eV from it. No larger cell was searched, and no other phase unless this film or a like one fell into it. Its cations were cut only as they can be in the face's smallest cell. Every atom was free, with no symmetry. The other functionals' values are single points on that structure and on its crystal's. By our own marks, a film keeps its phase if at most a twentieth of its middle layers' bonds break, as few are new, and as vectors they lie within 0.28 Å of the crystal's on average. A bond that moves by over 1.2 Å counts as broken.", "known_errors": ["We have no measured energy for this sort of ending.", "The crystals' ionisation energies in HSE06, one-shot or self-consistent, against 9 from photoemission on oxides and GaN: 7% off on average (our mark is 10%), and 3 are too large in size; the changes between them are 71% off (mark 50%), and 24 of 27 go the right way. This missed our marks.", "A search with twice the effort, from another seed, found a lower form, by over 0.02 J/m², in 3 of 34 films with an ending or moved ions that keep their phase. The largest gain was 0.09 J/m², or 8% of their mean surface energy.", "The records give the forms so found, but a film with no such start may have missed as much.", "With hydrogen on the faces, the levels depend on which of several nearly tied arrangements is lowest. In 33 of our first 94 watered films with several forms, those within 0.1 eV of each other differed by over 0.5 eV in the vacuum's step, and by up to 1.9 eV, or 30% of an ionisation energy.", "In PBEsol, Quantum ESPRESSO's energies for each area differ from VASP's by 1.1% on average, in 82 of our bare films.", "On average over the 22 of our bare GaN films that had both, one-shot HSE06 differs from self-consistent HSE06 by 0.2% in the energy for each area, +0.15 eV (+2.4%) in the ionisation energy and -0.00 eV (-0.1%) in the gap."], "thickness_at_the_crystal's_density_nm": 1.82, "r²SCAN+rVV10_phase": "Of the 64 bonds that its middle has as cut, it has broken 0, and it has made 0 new. As vectors they lie 0.03 Å from the crystal's. The coordination there is 4.0. So it keeps its phase.", "energies": {"about": "The film's energy over that of its crystal and the gases, for the area of its two faces, so it's their mean. The cell takes up 3 H2O, as free molecules at 0 K.", "surface_energy_J_per_m2": {"r²SCAN+rVV10": 0.319, "r²SCAN": 0.189, "PBEsol": 0.241, "LDA": 0.16, "one-shot HSE06": 0.292, "spread_as_percent_of_the_main_value": 50}, "the_compound's_usual_phase": "wurtzite (P6₃mc)", "the_film's_energy_over_that_phase's_crystal_and_the_gases_meV_per_cation": {"r²SCAN+rVV10": 50.0, "r²SCAN": 29.6, "PBEsol": 37.8, "LDA": 25.1, "one-shot HSE06": 45.7}, "energy_of_the_change_from_the_bare_film_eV": {"for": "each pair of charges", "r²SCAN+rVV10": -4.699, "r²SCAN": -4.584, "PBEsol": -4.194, "LDA": -4.508, "methods_agree_on_the_sign": "yes"}}, "r²SCAN+rVV10_stress": {"about": "The film's stress beyond its crystal's, as the mean of its two faces. It's positive where a face would shrink, and x is along the cell's first axis.", "surface_stress_N_per_m": {"xx": 1.91, "yy": 1.34, "xy": -0.01}}, "r²SCAN+rVV10_polarisation": {"the_crystal's_bound_charge_by_formal_charges": "2.96 e on each face of the cell (135 μC/cm²), positive on the top", "opposite_charge_of_the_moved_ions_e": 3, "cations'_mean_shift_against_the_anions_along_x_y_and_the_normal_A": {"in_the_crystal": [0.0, 0.0, 0.64], "in_the_film's_middle": [0.0, 0.0, 0.647]}, "about_that_shift": "The film's is the crystal's, plus the mean change in each middle cation's offset from the centre of the 5 anions that are its nearest in the unstrained crystal.", "that_shift_in_the_middle_along_the_crystal's_as_percent_of_it": 101}, "levels_eV": {"the_top's_vacuum_over_the_bottom's": {"r²SCAN+rVV10": 0.96, "r²SCAN": 0.97, "PBEsol": 0.94, "LDA": 0.94}, "about_the_edges": "Against the vacuum beside each face. The film's own edges are its last filled and first empty levels, wherever in the film they lie. The crystal's edges are those of the bulk, placed by the mean potential at the middle layers' cations, so they leave out surface states and confinement.", "the_film's_own_edges": {"r²SCAN+rVV10": {"top": {"ionisation_energy": 5.13, "electron_affinity": 2.92}, "bottom": {"ionisation_energy": 4.17, "electron_affinity": 1.96}, "gap": 2.2}, "one-shot HSE06": {"top": {"ionisation_energy": 5.69, "electron_affinity": 2.62}, "bottom": {"ionisation_energy": 4.73, "electron_affinity": 1.66}, "gap": 3.07}}, "the_crystal's_edges": {"r²SCAN+rVV10": {"top": {"ionisation_energy": 5.19, "electron_affinity": 2.9}, "bottom": {"ionisation_energy": 4.23, "electron_affinity": 1.94}, "gap": 2.28}, "one-shot HSE06": {"top": {"ionisation_energy": 5.74, "electron_affinity": 2.58}, "bottom": {"ionisation_energy": 4.78, "electron_affinity": 1.62}, "gap": 3.16}}}, "r²SCAN+rVV10_structure": {"about": "Coordinations are Hoppe's effective ones, with their weighted bond lengths. An anion's charge is Bader's, with its hydrogens'. A face's anions are those down to 1.2 Å under its outer layer of cations.", "space_group_within_0.05_A": "P1", "its_cut_leaves_two_like_faces": false, "the_crystal": {"coordination": 4.0, "bond_A": 1.949, "bader_charge_e": 1.62, "anions": ["8 N on 4 cations at 1.95 Å, -1.62 e"]}, "layers_of_cations_from_the_top": {"coordination": [4.5, 4.0, 4.0, 4.0, 4.0, 4.0, 4.0], "bond_A": [2.003, 1.939, 1.949, 1.948, 1.948, 1.949, 1.937], "bader_charge_e": [1.74, 1.66, 1.62, 1.62, 1.62, 1.62, 1.63]}, "spacings_between_them_A": [2.811, 2.586, 2.593, 2.592, 2.592, 2.598], "their_changes_from_the_crystal's_percent": [8.3, -0.3, -0.1, -0.1, -0.1, 0.2], "each_face's_anions_and_any_foreign_ones_inside": {"top": ["2 N on 4 cations at 1.97 Å, -1.59 e", "1 NH on 3 cations at 2.05 Å, -1.05 e", "1 NH2 on 2 cations at 2.06 Å, -0.54 e", "2 O on 3 cations at 1.99 Å, -1.30 e", "1 O on 4 cations at 2.06 Å, -1.32 e"], "bottom": ["1 N on 3 cations at 1.88 Å, -1.60 e", "3 NH on 3 cations at 1.96 Å, -1.10 e"]}, "cell_A": [[6.369, 0.0, 0.0], [3.185, 5.516, 0.0], [0.0, 0.0, 33.4]], "fractional_positions": {"H": "0.8469 0.7398 0.7909; 0.0262 0.0117 0.7880; 0.9686 0.4498 0.7873; 0.3373 0.3311 0.2091; 0.8328 0.8356 0.2091; 0.8327 0.3310 0.2091", "N": "0.9283 0.6006 0.7710; 0.0187 0.9974 0.7577; 0.3314 0.3195 0.7101; 0.8415 0.3346 0.6985; 0.1651 0.6639 0.6282; 0.6607 0.1689 0.6266; 0.1725 0.1648 0.6260; 0.6695 0.6676 0.6245; 0.3322 0.8317 0.5488; 0.8345 0.3310 0.5488; 0.8351 0.8339 0.5486; 0.3329 0.3343 0.5484; 0.6672 0.6660 0.4713; 0.1675 0.1656 0.4711; 0.6670 0.1662 0.4710; 0.1672 0.6661 0.4708; 0.8340 0.3327 0.3935; 0.8337 0.8327 0.3935; 0.3342 0.3324 0.3935; 0.3342 0.8326 0.3933; 0.6675 0.1660 0.3158; 0.1668 0.6654 0.3157; 0.1668 0.1673 0.3157; 0.6688 0.6653 0.3157; 0.3337 0.3329 0.2396; 0.8345 0.8321 0.2396; 0.8345 0.3328 0.2396; 0.3342 0.8326 0.2377", "O": "0.5176 0.5102 0.7611; 0.7975 0.8506 0.7024; 0.3617 0.8246 0.6993", "Ga": "0.1921 0.6401 0.7421; 0.6811 0.1921 0.7284; 0.6856 0.6364 0.7271; 0.1590 0.1424 0.7209; 0.3327 0.3317 0.6501; 0.8276 0.8369 0.6461; 0.3393 0.8288 0.6430; 0.8339 0.3341 0.6426; 0.1663 0.6643 0.5690; 0.6640 0.1668 0.5683; 0.1695 0.1661 0.5679; 0.6681 0.6668 0.5668; 0.3330 0.8323 0.4905; 0.8342 0.3318 0.4905; 0.8347 0.8331 0.4903; 0.3335 0.3334 0.4903; 0.6669 0.6662 0.4129; 0.6673 0.1660 0.4128; 0.1676 0.1655 0.4128; 0.1676 0.6662 0.4126; 0.8350 0.3336 0.3354; 0.8349 0.8309 0.3353; 0.3324 0.3335 0.3353; 0.3343 0.8327 0.3348; 0.6676 0.1659 0.2584; 0.1746 0.6730 0.2571; 0.1745 0.1520 0.2571; 0.6536 0.6729 0.2571"}}, "run_times": ["a crystal's r²SCAN+rVV10 relaxation in VASP, with steps from PET-MAD (4 atoms): 391 s on 8 vCPUs (AMD EPYC).", "a search of the faces with the learned potential PET-MAD, 5 runs (14 to 65 atoms): 59 to 517 s each on 16 vCPUs (AMD EPYC, Intel Xeon).", "a film's r²SCAN+rVV10 relaxation in VASP, with steps from PET-MAD, 5 runs (65 atoms): 822 to 1,469 s each on 32 vCPUs (AMD EPYC, Intel Xeon).", "relaxations with the learned potential PET-MAD, 4 runs (14 to 65 atoms): 29 to 32 s each on 8 vCPUs (AMD EPYC).", "a film's single points in VASP, in r²SCAN+rVV10, r²SCAN, PBEsol and the LDA, with Bader's charges by critic2 (65 atoms): 1,231 s on 32 vCPUs (Intel Xeon).", "a film's one-shot HSE06 single point in VASP, after one in r²SCAN+rVV10 (65 atoms): 1,730 s on 32 vCPUs (AMD EPYC).", "a crystal's single points in VASP, in r²SCAN+rVV10, r²SCAN, PBEsol and the LDA, with Bader's charges by critic2 (16 atoms): 402 s on 16 vCPUs (AMD EPYC).", "a crystal's one-shot HSE06 single point in VASP, after one in r²SCAN+rVV10 (16 atoms): 633 s on 16 vCPUs (AMD EPYC).", "a crystal's single points in VASP, in r²SCAN+rVV10, r²SCAN, PBEsol and the LDA, with Bader's charges by critic2, 2 runs (4 atoms): 160 to 286 s each on 8 vCPUs (AMD EPYC).", "a crystal's one-shot HSE06 single point in VASP, after one in r²SCAN+rVV10 (4 atoms): 320 s on 8 vCPUs (AMD EPYC).", "a film's r²SCAN+rVV10 relaxation in VASP, with steps from PET-MAD, 2 runs (14 atoms): 478 to 1,554 s each on 16 vCPUs (AMD EPYC).", "a film's single points in VASP, in r²SCAN+rVV10, r²SCAN, PBEsol and the LDA, with Bader's charges by critic2 (14 atoms): 878 s on 16 vCPUs (Intel Xeon).", "a film's r²SCAN+rVV10 single point in VASP, as a triplet (14 atoms): 340 s on 16 vCPUs (AMD EPYC).", "a molecule's r²SCAN+rVV10 relaxation in VASP, and its single points in the other functionals (3 atoms): 457 s on 16 vCPUs (AMD EPYC)."]}